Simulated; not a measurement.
{"film": "amorphous Nb₂O₅", "guest": "La", "charge": "+3", "method": "Plane-wave PAW DFT in our DFT code, at Γ, in fixed periodic cells with one added atom of the guest. Many starts were proposed by a learned potential, and r²SCAN found every structure here, with a cutoff of 330 eV, coarse grids and a held total spin. Energies are single points at those structures, with a free spin and the program's search for lower electronic states, in r²SCAN, r²SCAN+rVV10 and PBEsol at 570 eV, and in HSE06 and DD-PBE0 at 510 eV. (The cutoffs are smooth, and the program's warnings quote their upper ends, 10% higher.) Another method may prefer another site, spin or path than r²SCAN's. DD-PBE0 is PBE0 with 1/ε∞ of exact exchange, here 0.21. A full shell with a wide gap was tested for a magnetic state only in r²SCAN. There is no spin–orbit coupling, and no thermal or zero-point term. A cell's highest filled and lowest empty Kohn–Sham levels are given where they lie at the guest, shifted for its images, which can put them outside the gap.", "cells": "The film is modelled by 6 periodic cells, with no surface, which were chosen from 8 for a low energy and a wide gap. First the learned potential PET-MAD-S 1.6 quenched them from the melt at a median rate of about 60 K/ps, with springs to keep hot anions from pairing. r²SCAN, in an earlier build of our DFT code, then aged each by keeping whichever of over 100 local disturbances lowered it, and r²SCAN+rVV10 relaxed it to zero stress. This record uses 2 of them.", "check_against_measurements": "This film and charge haven't been checked. In the method's main check, which it missed, singly charged ions' barriers in SiO₂ and As₂Se₃ were about a quarter too low. Six looser comparisons were from 56% too low to 31% too high, and four disputed or doubtful measurements were missed by factors of 2 to 9.", "known_errors": "Cells' barriers scatter by a median 21% of their mean. A missed chain leaves a barrier too high, and a missed site too low. Searched twice as hard from another seed, 11 barriers under 2.8 eV moved by a mean of 7% (37% at worst). Higher ones are usually too high: 11 moved by a mean of 12% (39% at worst), mostly downwards. The RPA, at r²SCAN's structures, differed from 113 full shells' barriers by a mean of 4%, and VASP's r²SCAN from 14 barriers by 1%. In cells four times as large, 9 barriers at charge +1 moved by a mean of 1.4%, and 3 other saddles weren't found again. Real films have rarer and deeper traps, and other defects, than a few small cells do.", "film_alone": {"atoms_in_a_cell": {"Nb": 30, "O": 75}, "density_g_per_cm3": 4.68, "r²SCAN_permittivity_at_Γ_as_a_median_of_three_cells": {"static": 28.26, "optical": 4.8}, "gap_at_Γ_eV": {"r²SCAN": 3.12, "r²SCAN+rVV10": 3.12, "PBEsol": 2.72, "HSE06": 4.12, "DD-PBE0": 4.53}}, "definitions": "A cell's barrier is the highest top on the lowest chain of hops found that takes the guest from its lowest site to a site at least 10 Å away, and counts from the lowest site. The search, in r²SCAN, pulled the guest from the low sites in many directions, ran elastic bands between some of them, converged the saddles that mattered, and relaxed to both sides of each. The other methods were run only at the first site and r²SCAN's one or two highest tops, so they can miss their own highest. It's that atom's own barrier, with no field and no other defect. The charge is the whole cell's, and the barrier has no correction for its images. The film's strain energy is that of its atoms as they stand, with the guest taken away, over the untouched film. Its lasting change compares the last site with the first, each emptied and relaxed. Two of the film's atoms count as bonded up to 0.33 Å over their covalent radii's sum, unless both are Si, Ge, B or P and they share two or more N, O or C neighbours. A bond is listed as broken or made only if their distance also changes by over 0.5 Å, and a metal's contacts with metals, Si or Ge aren't listed.", "this_charge's_mean_energy_over_the_stablest_at_mid-gap_eV": {"r²SCAN": 0.0, "HSE06": 0.0}, "methods_spread_percent_of_r²SCAN's": 5, "methods_agree_on_the_cells'_order": true, "by_cell": {"cell 1": {"search": "7 paths that a learned potential proposed, 806 pulls and 21 bands met 282 sites and 53 converged saddles, in 31,645 force calls, of which the last 9,917 gained little or nothing.", "r²SCAN": {"lowest_site": {"film's_bonds_changed": {"broken": {"Nb–O": 6}, "made": {"Nb–O": 4}}, "neighbours_Å": "O 2.42, O 2.43, O 2.45, O 2.52, O 2.61, O 2.62, O 2.62, O 3.29", "guest's_Bader_charge_e": 2.3, "cell's_moment_μB": 0, "film's_strain_energy_eV": 2.76, "atoms_within_3.6_Å_of_the_guest_xyz": "O 2.07 -0.76 -1.00; O 1.38 1.97 -0.36; O -2.05 0.51 1.24; O -0.02 -2.35 -0.89; O -0.16 1.16 -2.34; O -0.67 -1.93 1.63; O 0.18 0.35 2.59; O -0.63 2.80 1.61; Nb -1.42 -0.76 3.00; Nb 1.52 -2.31 -2.15; Nb 0.66 2.85 -2.01"}, "highest_top": {"distance_from_the_lowest_site_Å": 6.2, "film's_bonds_changed_since_then": {"broken": {"Nb–O": 6}, "made": {"Nb–O": 8}}, "neighbours_Å": "O 2.27, O 2.38, O 2.40, O 2.60, O 2.61, O 2.72, O 3.01", "guest's_Bader_charge_e": 2.24, "cell's_moment_μB": 0, "film's_strain_energy_eV": 5.23, "atoms_within_3.6_Å_of_the_guest_xyz": "O -0.02 -2.04 0.98; O -0.94 0.41 -2.15; O 1.88 -0.26 1.47; O -1.43 1.21 1.79; O 0.47 -1.87 -1.75; O -1.95 1.86 -0.37; O -2.83 -0.85 -0.56; Nb 1.76 -2.41 1.41; Nb -3.24 0.24 0.86; O -2.43 -0.86 2.25; Nb -0.31 -1.13 -3.21; O 2.68 -2.12 -0.18; O 3.07 1.84 -0.16"}, "hops": [{"top_eV": 1.49, "top_is": "the highest point of a pull or a band, as no saddle converged", "neighbours_at_the_top_Å": "O 2.37, O 2.38, O 2.50, O 2.60, O 2.68, O 3.04, O 3.05", "next_site_eV": 0.81, "neighbours_there_Å": "O 2.40, O 2.41, O 2.53, O 2.58, O 2.63, O 2.70, O 3.14", "guest_moves_Å": 2.5, "film's_largest_move_Å": 1.3, "lesser_sites_passed": 2}, {"top_eV": 1.86, "neighbours_at_the_top_Å": "O 2.22, O 2.28, O 2.41, O 2.44, O 2.68, O 2.93", "next_site_eV": 1.09, "neighbours_there_Å": "O 2.35, O 2.43, O 2.49, O 2.54, O 2.58, O 2.69, O 2.71, O 2.88, O 3.02, O 3.21", "guest_moves_Å": 2.8, "film's_largest_move_Å": 0.3}, {"top_eV": 1.79, "neighbours_at_the_top_Å": "O 2.44, O 2.48, O 2.54, O 2.57, O 2.58, O 2.64, O 2.68, O 2.73, O 2.83", "next_site_eV": 1.21, "neighbours_there_Å": "O 2.40, O 2.45, O 2.48, O 2.61, O 2.62, O 2.63, O 2.72, O 2.72, O 2.83", "guest_moves_Å": 0.3, "film's_largest_move_Å": 1.4, "lesser_sites_passed": 1}, {"top_eV": 3.35, "neighbours_at_the_top_Å": "O 2.27, O 2.38, O 2.40, O 2.60, O 2.61, O 2.72, O 3.01", "next_site_eV": 2.18, "neighbours_there_Å": "O 2.36, O 2.45, O 2.50, O 2.59, O 2.64, O 2.65, O 2.71, O 2.75", "guest_moves_Å": 2.9, "film's_largest_move_Å": 2.5, "lesser_sites_passed": 2}, {"top_eV": 2.77, "neighbours_at_the_top_Å": "O 2.33, O 2.34, O 2.54, O 2.58, O 2.60, O 2.75, O 2.79, O 3.03", "next_site_eV": 2.23, "neighbours_there_Å": "O 2.34, O 2.35, O 2.54, O 2.64, O 2.67, O 2.70, O 2.72, O 2.86", "guest_moves_Å": 1.6, "film's_largest_move_Å": 1.9, "lesser_sites_passed": 6}, {"top_eV": 3.31, "neighbours_at_the_top_Å": "O 2.17, O 2.25, O 2.50, O 2.87, O 2.99, O 2.99", "next_site_eV": 2.91, "neighbours_there_Å": "O 2.25, O 2.43, O 2.46, O 2.50, O 2.61, O 2.61, O 2.62, O 2.96", "guest_moves_Å": 2.9, "film's_largest_move_Å": 0.7, "lesser_sites_passed": 1}], "film's_bonds_changed_at_the_end": {"broken": {"Nb–O": 11}, "made": {"Nb–O": 10}}, "lasting_change_in_the_film_eV": 1.72}}, "cell 2": {"search": "22 paths that a learned potential proposed, 410 pulls and 11 bands met 173 sites and 72 converged saddles, in 21,249 force calls, of which the last 3,687 gained little or nothing. It had gone on from a lower site that was found after it first ended.", "r²SCAN": {"lowest_site": {"film's_bonds_changed": {"broken": {"Nb–O": 4}, "made": {"Nb–O": 5}}, "neighbours_Å": "O 2.33, O 2.39, O 2.41, O 2.50, O 2.57, O 2.59, O 2.80, O 3.32", "guest's_Bader_charge_e": 2.26, "cell's_moment_μB": 0, "film's_strain_energy_eV": 2.21, "atoms_within_3.6_Å_of_the_guest_xyz": "O -1.36 1.34 1.34; O 0.69 0.49 -2.24; O 0.43 -2.32 0.51; O -1.75 -0.62 -1.67; O -1.60 -1.19 1.63; O 1.33 2.05 0.86; O -0.82 2.53 -0.88; O 1.93 -1.07 2.48; Nb -0.68 3.18 1.08; Nb -1.79 0.33 3.02"}, "highest_top": {"distance_from_the_lowest_site_Å": 3.2, "film's_bonds_changed_since_then": {"broken": {"Nb–O": 8}, "made": {"Nb–O": 5}}, "neighbours_Å": "O 2.30, O 2.34, O 2.39, O 2.48, O 2.48, O 2.79, O 2.80, O 2.96", "guest's_Bader_charge_e": 2.21, "cell's_moment_μB": 0, "film's_strain_energy_eV": 4.38, "atoms_within_3.6_Å_of_the_guest_xyz": "O -0.75 -1.98 0.90; O 0.29 0.27 2.31; O 1.75 0.66 -1.48; O -0.80 1.89 -1.38; O 0.96 2.20 0.61; O 0.20 -2.17 -1.74; O -2.25 0.00 1.68; O 2.04 -1.86 1.06; Nb 0.92 2.46 -1.70; Nb -1.04 -1.17 2.92; Nb 1.00 2.10 2.46; Nb -1.08 -3.19 -0.47; O -3.29 0.79 -0.94"}, "hops": [{"top_eV": 1.27, "neighbours_at_the_top_Å": "O 2.28, O 2.40, O 2.43, O 2.52, O 2.60, O 2.67, O 2.98, O 3.14", "next_site_eV": 0.8, "neighbours_there_Å": "O 2.30, O 2.42, O 2.42, O 2.55, O 2.58, O 2.60, O 2.99, O 3.10", "guest_moves_Å": 0.2, "film's_largest_move_Å": 2.7, "lesser_sites_passed": 1}, {"top_eV": 2.25, "neighbours_at_the_top_Å": "O 2.33, O 2.35, O 2.41, O 2.46, O 2.48, O 2.52, O 2.90, O 2.90", "next_site_eV": 1.94, "neighbours_there_Å": "O 2.33, O 2.38, O 2.40, O 2.46, O 2.49, O 2.51, O 2.82, O 2.86", "guest_moves_Å": 2.8, "film's_largest_move_Å": 1.0, "lesser_sites_passed": 2}, {"top_eV": 2.71, "neighbours_at_the_top_Å": "O 2.30, O 2.34, O 2.39, O 2.48, O 2.48, O 2.79, O 2.80, O 2.96", "next_site_eV": 1.58, "neighbours_there_Å": "O 2.25, O 2.40, O 2.48, O 2.52, O 2.65, O 2.65, O 2.67, O 2.83", "guest_moves_Å": 3.3, "film's_largest_move_Å": 1.6, "lesser_sites_passed": 2}, {"top_eV": 2.68, "neighbours_at_the_top_Å": "O 2.14, O 2.33, O 2.39, O 2.54, O 2.87, O 3.21, O 3.30", "next_site_eV": 1.43, "neighbours_there_Å": "O 2.37, O 2.43, O 2.45, O 2.50, O 2.54, O 2.58, O 2.67, O 2.76", "guest_moves_Å": 4.0, "film's_largest_move_Å": 1.7, "lesser_sites_passed": 3}, {"top_eV": 2.38, "neighbours_at_the_top_Å": "O 2.31, O 2.35, O 2.46, O 2.50, O 2.62, O 2.80, O 2.94, O 3.13, O 3.20, O 3.21, O 3.26", "next_site_eV": 1.31, "neighbours_there_Å": "O 2.44, O 2.46, O 2.50, O 2.50, O 2.71, O 2.82, O 2.86, O 2.87, O 3.18", "guest_moves_Å": 1.7, "film's_largest_move_Å": 1.5, "lesser_sites_passed": 2}, {"top_eV": 1.58, "neighbours_at_the_top_Å": "O 2.39, O 2.46, O 2.58, O 2.59, O 2.62, O 2.85, O 2.98, O 3.07, O 3.11", "next_site_eV": 0.58, "neighbours_there_Å": "O 2.27, O 2.34, O 2.44, O 2.47, O 2.50, O 2.50, O 2.56", "guest_moves_Å": 3.6, "film's_largest_move_Å": 1.0, "lesser_sites_passed": 1}], "film's_bonds_changed_at_the_end": {"broken": {"Nb–O": 2}, "made": {"Nb–O": 2}}, "lasting_change_in_the_film_eV": 0.0}}}, "doubts": ["Some of these results are doubtful; see the notes after them."], "notes_on_the_results": {"doubts": ["In cell 1 the guest leaves the film damaged, so a lower way probably exists, which may be a collective one.", "In cell 2 the guest leaves the film damaged, so a lower way probably exists, which may be a collective one."]}, "run_times": ["further relaxations at one charge, in r²SCAN at the searches' cutoff, in our DFT code, 2 runs (106 atoms): 1,654 to 2,987 s each on 8 vCPUs (AMD EPYC, Intel Xeon).", "a stretch of the search for hops, in r²SCAN at the searches' cutoff, in our DFT code, 6 runs (106 atoms): 1,176 to 7,686 s each on 16 vCPUs (AMD EPYC, AMD EPYC 9755, Intel Xeon).", "searches for saddles and their ends with a learned potential, and not DFT, 6 runs (106 atoms): 223 to 908 s each on one shared H100.", "saddles from proposed paths, in r²SCAN at the searches' cutoff, in our DFT code, 2 runs (106 atoms): 5,158 to 8,212 s each on 8 vCPUs (AMD EPYC).", "a stretch of the search for hops, in r²SCAN at the searches' cutoff, in our DFT code, 4 runs (106 atoms): 292 to 2,152 s each on one H100.", "bands that could complete a lower chain, in r²SCAN at the searches' cutoff, in our DFT code, 2 runs (106 atoms): 26 to 40 s each on one H100.", "single points in r²SCAN, with the search for lower states, in our DFT code, 9 runs (105 to 106 atoms): 155 to 742 s each on 8 vCPUs (AMD EPYC 9755).", "single points in r²SCAN, then r²SCAN+rVV10, then PBEsol, with the search for lower states, in our DFT code, 6 runs (106 atoms): 121 to 238 s each on 8 vCPUs (AMD EPYC 9755, Intel Xeon 6975P-C).", "single points in HSE06, then DD-PBE0, with the search for lower states, in our DFT code, 6 runs (106 atoms): 16 to 19 s each on one H100.", "relaxations of the film with the guest taken out, in r²SCAN at the searches' cutoff, in our DFT code, 3 runs (105 atoms): 220 to 475 s each on 4 vCPUs (AMD EPYC 9755).", "saddles from proposed paths, in r²SCAN at the searches' cutoff, in our DFT code (106 atoms): 61 s on one H100."]}